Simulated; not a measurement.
{"formula": "Co4SnSb12", "space_group": "Im-3", "property": "surface energy and work function", "of": {"face": "(2 1 1)", "terminations": ["half a plane of Sb, with Co2SnSb2 at 0.66 Å beneath it as cut", "half a plane of Sb, with Sb at 0.66 Å beneath it as cut"]}, "method": {"name": "r²SCAN on a slab", "program": "dft", "known_error": "In our r²SCAN tests, work functions were 0.2 eV too low on average and up to 0.7 (37 faces of 16 crystals), and five elements' mean surface energies within 21% of measurement; compounds' are untested."}, "notes": ["The slab has no spin, so any moment that Co would take up at the face is left out.", "The surface stress is rough: in our test on one face of a metal, it went from 0.8 to 1.9 N/m with the mesh and the thickness.", "The cut leaves half of one plane on each side, and a face that ends in a whole plane can have very different values.", "The slab's two sides differ, so its energy and stress are their means, and any pair of numbers is in the order of the terminations.", "The slab is bare and stoichiometric. A learned potential (PET-OMat) chose its cut and starting positions, from which r²SCAN relaxed it, with its middle held. A reconstruction may have been missed, and no other thickness was tried.", "The values leave out spin–orbit coupling.", "The remaining notes are on the crystal's structure and ground state.", "r²SCAN puts the magnetic metals Cr, Fe and Co too low in energy beside many of their compounds, so one that has been made can seem unstable, most of all where that element is among its competing phases. r²SCAN puts grey tin, the reference for Sn, about 0.1 eV per atom too far below white tin, the metal (against the real difference in Mehl et al., arXiv:2010.07168). So a metal's formation energy can be about 0.1 eV too high for each Sn atom, as our fit to measured intermetallics also finds, with a wide scatter. That changes its energy above the hull only where elemental Sn is a competing phase."], "caution": "Some of these results are doubtful; see the notes after them.", "values": {"mean_surface_energy_J_per_m2": 0.78, "work_function_eV": [4.35, 4.58], "mean_tensile_surface_stress_averaged_over_directions_N_per_m": 0.8, "outer_atoms_move_out_from_slab_middle_A": [{"Sb": -0.08}, {"Sb": -0.12}]}, "structure": {"cell": {"a": 9.137}, "sites": [["Co", "8c", 0.25, 0.25, 0.25], ["Sn", "2a", 0, 0, 0], ["Sb", "24g", 0, 0.1583, 0.3324]], "relaxed_in": "r²SCAN", "starting_structure": "a calculated one from the Materials Project", "slab": {"atoms": 51, "thickness_A": 11.2, "surface_cell": {"a": 7.91, "b": 12.92, "gamma": 90.0}}}, "ground_state": {"method": "r²SCAN", "program": "dft", "energy_above_hull_meV_per_atom": 86, "magnetic_order": "none"}, "notes_on_the_results": {"notes": ["Relaxing forms new Co–Sn bonds of 2.48 Å.", "It moves Sn atoms by up to 3.1 Å, so the values are of a face that has rearranged, and may no longer end as it was cut.", "The cut breaks 7.8 Co–Sb (2.55 Å), 5.9 Sn–Sb (3.36 Å) and 3.9 Sb–Sb (2.89 to 3.06 Å) bonds per nm², for the two new faces together.", "Another cut of this face gives 0.85 J/m², as the mean of its two sides."]}, "run_times": {"this_property": ["The learned potential PET-OMat, first guess at the structure, which DFT may not use (17 atoms): 6 s on 4 vCPUs (AMD EPYC).", "The learned potential PET-OMat, screening and relaxations of candidate slabs, 3 runs (at most 112 atoms): from 99 s (1 face) to 6.5 min (8 faces) on 16 vCPUs (AMD EPYC), summing to 10 min.", "r²SCAN relaxation in a fixed cell, 5 runs (cell with vacuum): from 67 s (51 atoms, 16 k-points, 6 steps) to 4.1 min (51 atoms, 15 k-points, 7 steps) on 16 vCPUs (Intel Xeon), summing to 12 min.", "r²SCAN single point, 8 runs: from 59 s (17 atoms, 539 k-points) to 3.5 min (51 atoms, 35 k-points, cell with vacuum) on 16 vCPUs (Intel Xeon), summing to 16 min.", "Together these used 10 vCPU-hours.", "These runs were for 5 cuts of its faces together."]}}